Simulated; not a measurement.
{"formula": "BaMn2Si2O7", "space_group": "C2/c", "property": "surface energy and band edges", "of": {"face": "(1 1 0)", "termination": "O, with O at 0.34 Å and O at 0.52 Å beneath it as cut"}, "method": {"name": "r²SCAN+U (U = 1.7 eV on Mn) on a slab, with HSE06 for the band edges that are marked so", "program": "dft", "known_error": "Magnets with a gap are untested, and on ten faces of other crystals ionisation energies were on average 0.8 eV too low in r²SCAN and 0.4 eV off in HSE06, and up to 1.7 and 1.1 too low. No slab in those tests had a U."}, "notes": ["The slab was started in the crystal's magnetic order, and no other was tried at the face.", "The band edges are the crystal's own, and leave out the face's states in the gap.", "The moments are sizes, for each element's outermost atoms, however deep those lie. Each is within a sphere whose radius is about 0.4 of its atom's shortest bond, so a change in that bond at the face changes the value by that alone.", "The cut parts a slightly buckled plane of atoms, and a face that ends in the whole plane can have very different values.", "With a U, the d or f electrons at a face may have several states, and no other was sought.", "The slab is bare and stoichiometric. A learned potential (PET-OMat) chose its cut and starting positions, from which r²SCAN+U relaxed it, with its middle held. A reconstruction may have been missed.", "The remaining notes are on the crystal's structure and ground state.", "In our tests on oxides of divalent Mn or Ni, the gap in r²SCAN with a U was mostly too narrow, by up to 1.8 eV.", "r²SCAN+U can choose the wrong magnetic order, or give one to a crystal that really has none."], "values": {"surface_energy_J_per_m2": 0.79, "ionisation_energy_eV": 5.39, "electron_affinity_eV": 2.25, "ionisation_energy_hse06_eV": 6.04, "electron_affinity_hse06_eV": 1.92, "gap_at_face_eV": 2.75, "filled_surface_states_above_valence_top_eV": 0.39, "tensile_surface_stress_averaged_over_directions_N_per_m": 0.3, "outer_atoms_move_out_from_slab_middle_A": {"O": -0.13}, "moment_within_spheres_of_topmost_atoms_μB": {"Mn": 3.97}, "their_moment_within_spheres_in_the_crystal_μB": {"Mn": 4.07}}, "structure": {"cell": {"a": 7.306, "b": 12.991, "c": 14.007, "beta": 90.17}, "sites": [["Ba", "8f", 0.1972, 0.0168, 0.1212], ["Mn", "4e", 0, 0.2295, 0.25], ["Mn", "4e", 0, 0.7697, 0.25], ["Mn", "8f", 0.0328, 0.2334, 0.5094], ["Si", "8f", 0.1732, 0.3986, 0.6199], ["Si", "8f", 0.214, 0.3781, 0.1349], ["O", "8f", 0.0085, 0.3263, 0.8655], ["O", "8f", 0.0853, 0.2778, 0.1149], ["O", "8f", 0.087, 0.4831, 0.1207], ["O", "8f", 0.117, 0.1091, 0.9386], ["O", "8f", 0.1731, 0.1115, 0.2982], ["O", "8f", 0.2226, 0.1334, 0.7541], ["O", "8f", 0.2477, 0.3663, 0.5149]], "relaxed_in": "r²SCAN+U (U = 1.7 eV on Mn)", "starting_structure": "a calculated one from the Materials Project", "slab": {"atoms": 144, "thickness_A": 19.1, "surface_cell": {"a": 7.45, "b": 14.01, "gamma": 89.9}}}, "ground_state": {"method": "r²SCAN+U", "program": "dft", "energy_above_hull_meV_per_atom": 0, "magnetic_order": "ferrimagnetic"}, "notes_on_the_results": {"notes": ["The cut breaks 7.7 Ba–O (2.94 to 3.18 Å) and 7.7 Mn–O (2.06 to 2.10 Å) bonds per nm², besides 1.9 Ba–O (3.49 Å) contacts, for the two new faces together."]}, "run_times": {"this_property": ["The learned potential PET-OMat, first guess at the structure, which DFT may not use (48 atoms): 15 s on 4 vCPUs (AMD EPYC).", "The learned potential PET-OMat, screening and relaxations of candidate slabs, 4 runs: from 3.1 min (at most 96 atoms, 1 face) to 25 min (at most 200 atoms, 9 faces) on 16 vCPUs, summing to 40 min.", "r²SCAN+U relaxation in a fixed cell (96 atoms, 6 k-points, spin-polarised, cell with vacuum, 6 steps): 3.6 min on 16 vCPUs (AMD EPYC).", "r²SCAN+U single point, 2 runs (spin-polarised): 4 s (48 atoms, 30 k-points) and 5 s (96 atoms, 6 k-points, cell with vacuum) on one H100 GPU.", "r²SCAN+U single point (48 atoms, 24 k-points, spin-polarised): 2.3 min on 4 vCPUs (Intel Xeon Platinum 8375C).", "r²SCAN+U relaxation in a fixed cell, 7 runs (spin-polarised, cell with vacuum): from 61 s (48 atoms, 9 k-points, 7 steps) to 5.7 min (144 atoms, 6 k-points, 7 steps) on 16 vCPUs (AMD EPYC), summing to 26 min.", "r²SCAN+U single point, 10 runs (spin-polarised): from 17 s (48 atoms, 18 k-points) to 2.8 min (144 atoms, 6 k-points, cell with vacuum) on 16 vCPUs (AMD EPYC), summing to 15 min.", "r²SCAN+U single point with band energies, 6 runs (spin-polarised): from 10 s (48 atoms, 12 k-points, bands at 1 k-point) to 8.2 min (144 atoms, 6 k-points, bands at 17 k-points, cell with vacuum) on 16 vCPUs (AMD EPYC), summing to 27 min.", "HSE06 single point (48 atoms, 12 k-points, spin-polarised): 49 s on 32 vCPUs (AMD EPYC).", "HSE06 single point, 2 runs (spin-polarised, cell with vacuum): 98 s (48 atoms, 4 k-points) and 4.0 min (96 atoms, 2 k-points) on 16 vCPUs (AMD EPYC).", "Together these used 32 vCPU-hours and 9 s of an H100.", "These runs were for 4 cuts of its faces together."]}}